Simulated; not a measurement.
{"formula": "Rb2AcUTe4", "space_group": "P2/m", "property": "magnetic ground state among collinear orders", "method": {"name": "r²SCAN+rVV10", "program": "dft", "known_error": "On compounds of Ce, Yb and the actinides in our tests, it told rightly whether a magnet has a net moment or is an antiferromagnet in 29 of 41, and gave moments to 30 of 43 that have no magnetic order."}, "notes": ["The moments are spins alone, and a site's is that within a sphere whose radius is about 0.4 of its atom's shortest bond.", "A label such as Te2 counts that element's sites, in the structure's order.", "The values with spin–orbit coupling rest on a further run, with no atom moved and the spins started along c. All the others leave it out. A small change in an actinide's spin doesn't show that the coupling matters little.", "A partly filled 5f shell has several states in r²SCAN, and a calculation can end in one that is up to 0.1 eV per atom above the lowest, with another gap and another ranking of the magnetic orders.", "The moments on uranium are the spins alone, without the orbital moment, which opposes the spin and is usually as large or larger. The real moments on uranium, and their order, may be quite different, or they may vanish.", "The ground state's two gaps alone don't show whether spin–orbit coupling has inverted the bands.", "With spin–orbit coupling a gap in r²SCAN+rVV10 is usually too narrow, unless the bands are inverted, so it needn't be nearer the real one than the gap without."], "caution": "Some of these results are doubtful; see the notes after them.", "structure": {"cell": {"a": 8.217, "b": 4.742, "c": 8.874, "beta": 107.96}, "sites": [["Rb", "1a", 0, 0, 0], ["Rb", "1e", 0.5, 0.5, 0], ["Ac", "1f", 0, 0.5, 0.5], ["U", "1g", 0.5, 0, 0.5], ["Te", "2m", 0.2483, 0, 0.7149], ["Te", "2n", 0.2733, 0.5, 0.2906]], "relaxed_in": "r²SCAN+rVV10", "starting_structure": "a calculated one from the Alexandria database"}, "values": {"magnetic_order": "ferromagnetic", "kind_of_order_is_decided_in_this_method": false, "net_moment_μB_per_formula_unit": 3.0, "magnetisation_T": 0.11, "site_moments_μB": {"U": 2.85, "Te2": -0.03}, "with_spin_orbit": {"sizes_of_spin_moments_μB": {"U": 2.73}, "net_spin_moment_μB_per_formula_unit": 2.89}, "without_it_on_the_same_k_points": {"sizes_of_spin_moments_μB": {"U": 2.85}, "net_spin_moment_μB_per_formula_unit": 3.0}, "list_of_orders": [{"order": "spins opposed in half of the U–U pairs at 4.74 Å, none at 8.22 Å and all at 8.87 Å", "energy_meV_per_magnetic_atom": -18.9}, {"order": "parallel spins", "energy_meV_per_magnetic_atom": 0}, {"order": "spins opposed in none of the U–U pairs at 4.74 Å, none at 8.22 Å and all at 8.87 Å", "energy_meV_per_magnetic_atom": 0.1}, {"order": "spins opposed in none of the U–U pairs at 4.74 Å, all at 8.22 Å and none at 8.87 Å", "energy_meV_per_magnetic_atom": 0.5}, {"order": "spins opposed in all of the U–U pairs at 4.74 Å, none at 8.22 Å and all at 8.87 Å", "energy_meV_per_magnetic_atom": 3.9}]}, "ground_state": {"method": "r²SCAN+rVV10", "program": "dft", "energy_above_hull_meV_per_atom": 7}, "notes_on_the_results": {"notes": ["By their coarse meshes of k-points, the list's energies can be several meV off.", "The magnetic order is undecided, since the lowest states are too close to rank with confidence. One of them has opposed spins and no net moment, and the values are for another.", "This is the lowest state found from ten collinear starts. The list's distances and energies, per U, are from rougher runs with fewer k-points, on the structure relaxed from parallel spins. With the full k-points, and relaxed only where that promised a gain, the best other state (spins opposed in none of the pairs at 4.74 Å, none at 8.22 Å and all at 8.87 Å) lies 0.1 meV per U higher. The gap depends on the order: in r²SCAN+rVV10 and on the same k-points, another state, with opposed spins and no net moment, has a gap that is 0.10 eV wider. The list leaves out further states, from +0.5 up.", "The rougher runs and the final ones disagree by far more than their k-points explain, so they probably reached different fillings of the orbitals. So the differences from parallel spins in the list aren't couplings of the spins, and the order is in doubt.", "In r²SCAN+rVV10, a gap as narrow as this crystal's is often half the real one, or less.", "A run with spin–orbit coupling can settle in several states, so it was started both afresh and from the saved density of a run without the coupling. The start from the density gives the values with the coupling, since it ended 21 meV per uranium atom below the fresh start, which had a gap of 0.22 eV. These starts can't rule out a still lower state. Each run that read the density was on the DFT code, and its time includes a repeat of the run that saved it."]}}